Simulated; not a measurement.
{"formula": "Ba3InS4Cl", "space_group": "I4/mcm", "property": "relaxed structure and ground state", "method": {"name": "SCAN", "program": "VASP 6.6.1", "in_general": "The crystal is relaxed with density functional theory in VASP, a plane-wave PAW code, using SCAN, a meta-GGA functional, with spin. DFT starts from a learned potential's guess (PET-MAD or PET-OMat) where that lies near the starting structure, and from the starting structure too where the guess goes far. A few collinear magnetic orders are tried wherever a moment survives, and the relaxation keeps the starting symmetry unless such an order lowers it. All this is at 0 K, for perfectly ordered crystals, without zero-point energy, spin–orbit coupling, a Hubbard U or long-range dispersion forces. VASP gives the energies, forces and stresses, and our own optimiser moves the atoms and the cell, with the stress corrected for the finite cutoff."}, "values": {"volume_Å3_per_atom": 28.29, "density_g_per_cm3": 4.5, "formation_energy_eV_per_atom": -2.108, "band_gap_eV": 3.31, "least_direct_gap_eV": 3.39, "magnetic_order": "none"}, "structure": {"cell": {"a": 8.39, "c": 14.468}, "sites": [["Ba", "4a", 0, 0, 0.25], ["Ba", "8h", 0.1543, 0.6543, 0], ["In", "4b", 0, 0.5, 0.25], ["S", "16l", 0.1583, 0.6583, 0.3576], ["Cl", "4c", 0, 0, 0]], "relaxed_in": "SCAN", "starting_structure": "a measured one from the Crystallography Open Database", "before_relaxation": {"space_group": "I4/mcm", "cell": {"a": 8.361, "c": 14.381}, "sites": [["Ba", "4a", 0, 0, 0.25], ["Ba", "8h", 0.1543, 0.6543, 0], ["In", "4b", 0, 0.5, 0.25], ["S", "16l", 0.1579, 0.6579, 0.3578], ["Cl", "4c", 0, 0, 0]]}}, "measured": ["Measured at an unlisted temperature: a = 8.361 Å and c = 14.381 Å (Pan et al., Journal of Solid State Chemistry, 2014; COD 1562238). The relaxed volume is 1.3% larger. In the measured cell, the relaxed fractional coordinates put every atom within 0.01 Å of its measured place."], "notes_on_the_results": {"notes": ["Relaxed Ba₃InS₄Cl: space group I4/mcm, 18 atoms in the primitive cell, 28.29 Å³ per atom, 4.50 g/cm³", "Neighbours: Ba1 has 8 S at 3.52 Å and 2 Cl at 3.62 Å. Ba2 has 6 S (2 at 3.03 and 4 at 3.34 Å) and 2 Cl at 3.18 Å. In has 4 S at 2.44 Å [InS₄ tetrahedron, angles 101 to 114°]. S has 1 In at 2.44 Å and 5 Ba (1 at 3.03, 2 at 3.34 and 2 at 3.52 Å). Cl has 6 Ba (4 at 3.18 and 2 at 3.62 Å). The shortest Ba–Ba distance is 3.66 Å.", "Formation energy: −2.108 eV per atom, from bcc Ba (space group Im-3m), tetragonal In (space group I4/mmm), orthorhombic S₈ (space group Fddd) and Cl₂ molecules.", "Magnetism: no moments survive from a start with parallel spins.", "Band gap (SCAN): 3.31 eV, indirect, from Γ to the zone-boundary point k = (0, 0, 1). The least direct gap is 3.39 eV, at the zone-boundary point k = (0, 0, 1). Here k is in the reciprocal axes of the conventional cell."]}, "run_times": {"this_calculation": ["VASP, SCAN single point, 2 runs (18 atoms): 7.9 min (36 k-points) and 9.8 min (16 k-points, spin-polarised, light settings) on 4 vCPUs (AMD EPYC).", "The learned potential PET-OMat, finite-difference Hessian to precondition DFT's relaxation (18 atoms): 15 s on 4 vCPUs (AMD EPYC).", "VASP, SCAN relaxation (18 atoms, 16 k-points, 3 steps): 6.9 min on 16 vCPUs (AMD EPYC).", "VASP, SCAN single point with band energies (18 atoms, 16 k-points, bands at 56 k-points): 12 min on 16 vCPUs (AMD EPYC).", "Together these used 6.3 vCPU-hours."]}}